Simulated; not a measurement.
{"property": "capture of carriers at a defect's level", "host": "Hf₀.₅Zr₀.₅O₂ in hafnia's polar orthorhombic form, with Hf and Zr in alternate (001) planes", "formula": "HfZrO4", "space_group": "Pc", "defect": "F on a site of O next to F on a site of O", "symbol": "F_O–F_O", "level": "(+2/+1)", "lies_on": "site 1 of O's 4 kinds (1 Hf and 2 Zr at a mean 2.11 Å in the crystal) and site 2 of O's 4 kinds (2 Hf and 1 Zr at a mean 2.11 Å in the crystal)", "series": ["Capture at the levels of F_O–F_O in Hf₀.₅Zr₀.₅O₂ in hafnia's polar orthorhombic form, with Hf and Zr in alternate (001) planes", "Capture at the (+2/+1) level of F_O in Hf₀.₅Zr₀.₅O₂ in hafnia's polar orthorhombic form, with Hf and Zr in alternate (001) planes, alone and with a neighbouring defect"], "method": "Every value is calculated by DFT, and not measured, in our plane-wave PAW DFT code. Each is under its method's name: the screened hybrid HSE06; DD-r²SCAN, which is r²SCAN with a share of 1/ε∞ = 0.205 of unscreened exact exchange; the middle-range hybrid HISS; or plain r²SCAN, whose gap is too narrow. The cell has 144 sites, on r²SCAN's lattice, with one mean-value k-point and smooth cutoffs centred on 510 eV (HSE06 and HISS) and 570 eV (DD-r²SCAN and r²SCAN). Each charge's start came from a search of many sites, shapes and spins in r²SCAN and HSE06, on an earlier build. HSE06 relaxed those starts. To find two states that a downhill path joins, one charge's structure is then given the other charge and relaxed. Each method relaxed both states at those spins, and followed each along the line through the minima, with closed shells kept unpolarised. Lower electronic states were searched for at both minima's structures, and not at the other points. The points take a looser SCF tolerance than the default, which moved a test's energy by under 0.2 meV. Where the carrier leaves its orbital on the defect, the difference of the two curves is extended as a straight line. Levels have Kumagai and Oba's correction (Phys. Rev. B 89, 195205), and count from that method's own band edges. The ions beyond the cell are added, as a second vibration that a point charge displaces, to the relaxation energies, Huang–Rhys factors, light, barriers and cross-sections. Cross-sections follow Alkauskas, Yan and Van de Walle (Phys. Rev. B 90, 075202), on each method's anharmonic curves. All take HSE06's electron–phonon coupling with the bands within 26 meV of the edge, uncorrected for the cell's charge, and a point charge's Sommerfeld factor at HSE06's harmonic mean mass. That analysis is by our own code. There is no spin–orbit coupling, dispersion term, vibrational entropy or narrowing of the gap by vibrations.", "lab_check": {"result": "This kind missed most of the marks that were set before it was compared with measurements. Only its levels passed. The figures are HSE06's, mostly for Si, Ge and GaN, and no gate oxide or silicon nitride was checked.", "levels": "Passed in HSE06 and DD-r²SCAN, and missed in the other two. 55 of 57 were found, and missed by 0.13 eV on average (10% of the gap), and by up to 0.67. DD-r²SCAN's missed by 0.13, HISS's by 0.18 and r²SCAN's by 0.28. Differences within a host missed by 0.14 eV, which is 90% of their mean size, though those over 0.2 eV had the right sign in 93% of pairs. The only three in oxides (Ga₂O₃ and ZnO) were all about 0.4 eV too shallow (34 to 71% of their depth). HSE06's gaps of GaN and AlN are 8% too narrow, and the other hybrids' 5 to 16% too wide. Oxides' gaps may be further off.", "relaxation_energies": "Missed. 20 were too large by 0.17 eV on average (53% of the measured mean), as an offset and not a factor, and the other hybrids' were larger still. In GaN about 0.07 eV of that comes from how the measured ones are defined. Changes within a host were good to 28%, and those over 0.1 eV had the right sign in 96% of pairs. Ten phonon energies were 37% too low, largely as they leave out the ions beyond the cell.", "light": "Missed. All 16 energies were too low, by 0.45 eV on average (17%; DD-r²SCAN's missed by 12% and HISS's by 11%) and by up to 1.3 in ZnO, though changes over 0.2 eV within a host all had the right sign. Ten widths in GaN were within 11% on average, but their order was unreliable.", "cross_sections": "Missed badly. 30 of 44 got a value. The 16 that release under three times their relaxation energy were off by a median factor of 10, and by up to 10⁵. The other 14 were off by a median factor of about 6,000, and by up to 10¹⁰ or more, nearly all too low, as were all 7 at attractive centres.", "barriers": "Missed. The cross-sections' own had a value for only 11, which missed by 0.02 eV on average, or as much as their size. Of the 16 classical barriers on the curves, 8 were under 0.1 eV, and the rest were 0.12 to 2.3 eV. So a high barrier or a small cross-section here doesn't show that the real capture is slow."}, "known_error": "A random sample, of 69 levels of 25 defects, was repeated in HSE06 in a cell about twice as large, at one k-point. In gaps over 2 eV the levels moved by 0.3% of the gap on average, the relaxation energies by 1.5% of their mean and the barriers by 5% of theirs. In narrower gaps those were 1.3%, 7% and 27%, the last mostly in a few cases. Cross-sections typically moved under twofold, but at worst by over 10⁵ (in Ge). By the later, fuller set of those repeats, about one in nine distances between the minima, and one in seven Huang–Rhys factors, moved by 10% or more. Searching 26 crossings in all coordinates changed their barriers by about 20% of their mean, and lowered 5 by over 0.1 eV. In a small cell, VASP's HSE06 repeated 172 sums of the two relaxation energies to 0.3% of their mean in the wider gaps, and to 0.5% in the narrower. In one more it ended in another electronic state, and was 55% higher. A barrier that rests on an extended curve is rough. Searching 61 defects again, with three times the random moves, found a lower state at 7 of their 183 stable charges (4%).", "definitions": "Q is the mass-weighted distance along the straight line from the higher charge's minimum (x = 0) to the lower's (x = 1). A charge's relaxation energy is its energy at the other's structure above its own minimum. Its phonon energy is from the cell's curvature along Q about that minimum, and its Huang–Rhys factor counts the phonons in its relaxation. A barrier on the curves is the least classical energy at which the two states meet, with the carrier at its band's edge. Tunnelling or a crossing off the line can make a real activation energy far lower, and a repulsive centre's field adds to it. Marcus's is (released − λ)²/4λ, for the mean relaxation energy λ, where the two are within twofold. A capture is inverted if it releases more than the final charge's relaxation energy. Light's energies are vertical ones, between the level and that band's edge. They're given where they lie in the gap and both charges keep the carrier on the defect, and don't show that it glows. A width is at half height, for a Gaussian. It takes one vibration along the line for all those in the cell, and so is narrower than they would give wherever soft and stiff ones both take part. A cross-section is for direct capture by many phonons alone, into one final structure, and is the coefficient over √(3kT/m), with the density-of-states mass. It leaves out capture through excited or hydrogen-like states, other vibrations, Auger capture and light, so a real one can be far larger. The carrier is taken to be in its band, though many oxides trap holes by themselves. A host's atom between the sites, with an empty site beside it, has sometimes just swung aside by about 1 Å, with its bonds whole. A small v is a vacancy.", "notes_with_values_in_HSE06_unless_they_name_another_method": ["In this host HSE06 traps a hole with no defect, about 0.35 eV from its band's edge. So a defect binds one only by as much as its level is deeper than that.", "Some of these results are doubtful; see the notes after them."], "band_gap_eV": {"HSE06": 5.62, "DD-r²SCAN": 6.33, "HISS": 6.49, "r²SCAN": 4.47}, "level_above_valence_band_eV": {"HSE06": 5.1, "DD-r²SCAN": 5.47, "HISS": 5.69, "r²SCAN": 4.27}, "distance_between_the_minima_u½Å": {"HSE06": 1.83, "DD-r²SCAN": 1.77, "HISS": 1.86, "r²SCAN": 1.49}, "longest_move_of_an_atom_Å": {"HSE06": 0.15, "DD-r²SCAN": 0.14, "HISS": 0.13, "r²SCAN": 0.13}, "part_of_each_relaxation_energy_from_ions_beyond_the_cell_eV": 0.29, "states": [{"charge": 2, "net_spin_μB": 0, "structure_in_HSE06": "One F lies on a 3-fold site of O, with 2 Zr at 2.14 to 2.32 Å, 1 Hf at 2.28 Å and 4 O at 2.49 to 2.74 Å. One F lies on a 3-fold site of O, with 2 Hf at 2.16 to 2.30 Å, 1 Zr at 2.30 Å and 6 O at 2.50 to 2.78 Å. Those two atoms are 2.93 Å apart.", "relaxation_energy_eV": {"HSE06": 0.98, "DD-r²SCAN": 1.02, "HISS": 1.11, "r²SCAN": 0.72}, "phonon_energy_meV": {"HSE06": 42, "DD-r²SCAN": 45, "HISS": 46, "r²SCAN": 41}, "Huang_Rhys_factor": {"HSE06": 20.0, "DD-r²SCAN": 20.0, "HISS": 21.0, "r²SCAN": 14.0}}, {"charge": 1, "net_spin_μB": 1, "structure_in_HSE06": "One F lies on a 3-fold site of O, with 2 Zr at 2.17 to 2.30 Å, 1 Hf at 2.24 Å and 6 O at 2.47 to 2.78 Å. One F lies on a 3-fold site of O, with 2 Hf at 2.15 to 2.28 Å, 1 Zr at 2.33 Å and 5 O at 2.54 to 2.75 Å. Those two atoms are 3.00 Å apart.", "relaxation_is_a_rough_one_from_an_extended_curve_in": "HSE06, DD-r²SCAN, HISS and r²SCAN", "relaxation_energy_eV": {"HSE06": 0.8, "DD-r²SCAN": 0.89, "HISS": 0.98, "r²SCAN": 0.58}, "phonon_energy_meV": {"HSE06": 38, "DD-r²SCAN": 41, "HISS": 42, "r²SCAN": 27}, "Huang_Rhys_factor": {"HSE06": 17.0, "DD-r²SCAN": 18.0, "HISS": 20.0, "r²SCAN": 14.0}}], "electron_capture": {"reaction": "F_O–F_O(+2) + e⁻ → F_O–F_O(+1)", "centre": "attractive", "energy_released_eV": {"HSE06": 0.52, "DD-r²SCAN": 0.86, "HISS": 0.81, "r²SCAN": 0.2}, "barrier_rests_on_an_extended_curve_in": "HSE06, DD-r²SCAN, HISS and r²SCAN", "barrier_on_the_curves_eV": {"HSE06": 0.03, "DD-r²SCAN": 0.0, "HISS": 0.01, "r²SCAN": 0.06}, "Marcus's_barrier_eV": {"HSE06": 0.04, "DD-r²SCAN": 0.0, "HISS": 0.01, "r²SCAN": 0.08}, "absorbed_light_that_frees_the_carrier_eV": {"HSE06": 1.5, "DD-r²SCAN": 1.88, "HISS": 1.92, "r²SCAN": 0.92}, "doubts_on_the_cross_section": "A value over 2.4e-14 cm² passes what s-wave scattering allows at 300 K, so it only shows that the capture is very fast.", "direct_multiphonon_cross_section_at_300_K_cm²": {"HSE06": 2.8e-13, "DD-r²SCAN": 6.4e-13, "HISS": 5e-13, "r²SCAN": 5e-14}, "its_range_among_the_hybrids_in_decades": 0.4, "in_HSE06": {"coupling_eV_per_u½Å": 0.062, "coupling_taken_at": "F_O–F_O(+1)", "Sommerfeld_factor_at_300_K": 18.0, "coefficient_at_300_K_cm³_per_s": 2.5e-06, "cross_section_cm²": {"150 K": 5.6e-13, "450 K": 1.9e-13}, "its_activation_energy_near_300_K_eV": -0.03}}, "hole_capture": {"reaction": "F_O–F_O(+1) + h⁺ → F_O–F_O(+2)", "centre": "repulsive", "energy_released_eV": {"HSE06": 5.1, "DD-r²SCAN": 5.47, "HISS": 5.69, "r²SCAN": 4.27}, "barrier_on_the_curves_eV": {"HSE06": "over 2.5", "DD-r²SCAN": "over 2.5", "HISS": "over 2.5", "r²SCAN": "over 2.5"}, "Marcus's_barrier_eV": {"HSE06": "over 2.5", "DD-r²SCAN": "over 2.5", "HISS": "over 2.5", "r²SCAN": "over 2.5"}, "emitted_light_eV": {"HSE06": 4.12, "DD-r²SCAN": 4.45, "HISS": 4.58, "r²SCAN": 3.55}, "its_width_at_0_K_eV": {"HSE06": 0.55, "DD-r²SCAN": 0.57, "HISS": 0.58, "r²SCAN": 0.53}, "doubts_on_the_cross_section": "In HSE06 the capture releases over three times its relaxation energy, where one vibration gives far too little, and other routes usually take over. The coupling along the line is very weak, as it is where symmetry forbids it, so other vibrations, or a band just past the edge, may carry the capture.", "direct_multiphonon_cross_section_at_300_K_cm²": {"HSE06": "under 1e-24", "DD-r²SCAN": "under 1e-24", "HISS": "under 1e-24", "r²SCAN": "under 1e-24"}, "in_HSE06": {"coupling_eV_per_u½Å": 0.0007, "coupling_taken_at": "F_O–F_O(+1)", "Sommerfeld_factor_at_300_K": 0.016}}, "agreement_between_methods": {"the_level_lies": {"in the gap's upper half": "HSE06, DD-r²SCAN, HISS and r²SCAN"}, "the_lower_barrier_on_the_curves_is": {"the electron's": "HSE06, DD-r²SCAN, HISS and r²SCAN"}, "the_electron's_capture_is": {"not inverted": "HSE06, DD-r²SCAN, HISS and r²SCAN"}, "the_hole's_capture_is": {"inverted": "HSE06, DD-r²SCAN, HISS and r²SCAN"}, "range_of_λ_among_the_hybrids_as_percent_of_its_mean": 16}, "atoms_in_HSE06": {"orbital_that_takes_the_carrier": "By Löwdin's projections at x = 0.5 and one k-point, which can make like atoms differ, it has 52% on Zr1 (mostly d), 7% on Zr3 (mostly d) and 6% on Hf4 (mostly d), and 9% on the half of the atoms that is furthest from the defect.", "bonds_and_near_distances_that_change_most_Å_from_+2_to_+1": ["Zr4–O11 2.271 → 2.140", "O11–Zr1 2.028 → 2.125", "O8–Zr1 2.145 → 2.219", "O9–Zr1 2.081 → 2.152", "O12–Hf4 2.247 → 2.316", "Hf4–O3 2.170 → 2.104"], "columns": "atom | place at x = 0, in Å from the defect's middle | move to x = 1, in Å | moments at x = 0 and 1, in μB | Bader charges likewise", "nearest_atoms": ["F1 | 0.67 -0.31 -1.26 | 0.01 -0.04 -0.04 | 0.00 0.02 | -0.82 -0.83", "F2 | -0.67 0.31 1.26 | -0.02 -0.02 0.01 | 0.00 0.01 | -0.83 -0.83", "Zr1 | -0.19 1.53 -0.62 | -0.01 -0.01 -0.02 | 0.00 0.55 | 2.76 2.36", "Hf1 | 0.26 -1.48 2.03 | 0.00 0.00 0.00 | 0.00 0.00 | 2.80 2.79", "Hf2 | 0.15 -1.42 -3.19 | 0.00 -0.01 -0.01 | 0.00 0.01 | 2.79 2.79", "Hf3 | -2.55 1.39 2.04 | 0.01 0.01 -0.01 | 0.00 0.01 | 2.79 2.78", "Zr2 | 2.59 -1.39 -0.52 | -0.01 0.01 -0.01 | 0.00 0.01 | 2.75 2.74", "O1 | 1.46 -2.60 -1.84 | 0.00 -0.03 0.00 | 0.00 0.00 | -1.38 -1.39", "O2 | -1.42 2.63 0.70 | -0.01 0.03 0.03 | 0.00 0.01 | -1.38 -1.39", "O3 | -1.84 0.37 -1.25 | -0.04 -0.02 -0.01 | 0.00 0.02 | -1.36 -1.38", "O4 | 1.86 -0.34 1.20 | -0.01 0.00 -0.01 | 0.00 0.00 | -1.38 -1.38", "O5 | 3.29 0.32 -1.31 | 0.00 0.01 0.01 | 0.00 0.00 | -1.36 -1.36", "O6 | -3.30 -0.31 1.24 | -0.01 0.00 0.01 | 0.00 0.00 | -1.37 -1.38", "O7 | -1.35 -2.29 0.73 | -0.01 -0.01 0.00 | 0.00 0.00 | -1.39 -1.39", "O8 | 1.40 2.31 -1.84 | 0.05 0.07 -0.01 | 0.00 0.02 | -1.38 -1.39", "O9 | 1.19 2.34 0.71 | 0.06 0.02 0.00 | 0.00 0.02 | -1.38 -1.39", "O10 | -0.69 0.33 -3.79 | -0.03 -0.07 -0.10 | 0.00 0.02 | -1.37 -1.38", "Zr3 | -2.77 -1.33 -0.56 | -0.01 -0.01 0.00 | 0.00 0.03 | 2.75 2.73", "O11 | -1.22 2.78 -1.85 | -0.08 0.13 0.03 | 0.00 0.04 | -1.36 -1.40", "Hf4 | -2.45 1.34 -3.10 | 0.06 0.00 0.04 | 0.00 0.08 | 2.79 2.75", "Zr4 | -2.81 3.74 -0.55 | 0.00 -0.01 0.00 | 0.00 0.03 | 2.75 2.74", "O12 | -4.03 2.33 -4.36 | 0.01 0.01 -0.01 | 0.00 0.00 | -1.39 -1.39"]}, "curves_in_HSE06": {"columns": "x | Q in u½Å | the cell's energy in eV above its own minimum, of F_O–F_O(+2) | of F_O–F_O(+1). Brackets mark a point that the curve leaves out, as one charge's electrons are changing their state there or before it, and a dash one that wasn't obtained.", "points": ["-1.89 | -3.46 | 2.605 | (2.797)", "-1.39 | -2.55 | 1.404 | (1.629)", "-0.92 | -1.68 | 0.604 | (0.855)", "-0.45 | -0.82 | 0.142 | (0.415)", "0.00 | 0.00 | 0.000 | (0.274)", "0.25 | 0.46 | 0.044 | (0.232)", "0.50 | 0.92 | 0.175 | 0.123", "0.75 | 1.37 | 0.392 | 0.033", "1.00 | 1.83 | 0.694 | 0.000", "1.52 | 2.78 | 1.584 | 0.161", "1.99 | 3.64 | 2.711 | 0.610", "2.49 | 4.55 | 4.208 | 1.405", "3.00 | 5.50 | 6.113 | 2.605"]}, "host_crystal": {"primitive_cell_Å": ["0.0000 5.0511 0.0000", "-0.0077 0.0000 5.0781", "5.2654 0.0000 -0.0080"], "supercell_matrix": [[-2, 1, -1], [1, -2, -1], [-1, -2, 1]], "nearest_image_Å": 12.5, "means_over_directions_in_r²SCAN": {"optical_permittivity": 4.88, "static_permittivity": 23.6, "mean_longitudinal_optical_phonon_meV": 83}, "masses_of_one_band_and_valley_in_HSE06": {"electron": {"density_of_states": 1.8, "harmonic_mean": 1.8}, "hole": {"density_of_states": 2.5, "harmonic_mean": 1.7}}}, "notes_on_the_results": {"notes_with_values_in_HSE06_unless_they_name_another_method": ["F_O–F_O(+1) is never the lowest charge (a negative U), by at least 0.02 eV: +2 and -2 are equal at 5.08 eV from the valence band's edge, though their lowest states and its own aren't all on one kind of site.", "In the search for starts this pair at +2 lay above its separated parts at every Fermi level, so there it isn't bound, and would last only while they can't move."]}, "run_times": ["HSE06 relaxation and search for lower electronic states in our DFT code, 3 runs (144 atoms): 31 to 43 s each on one H100.", "HSE06 in our DFT code: both charges' relaxations, the points of both curves, and the searches for lower electronic states (144 atoms): 234 s on one H100.", "HSE06 relaxation of the perfect supercell, and band edges in the primitive cell, in our DFT code (144 atoms): 24 s on one H200.", "HSE06 electron–phonon couplings with the band edges in our DFT code (144 atoms): 126 s on one H100.", "DD-r²SCAN in our DFT code: both charges' relaxations, the points of both curves, and the searches for lower electronic states (144 atoms): 291 s on one H100.", "DD-r²SCAN relaxation of the perfect supercell, and band edges in the primitive cell, in our DFT code (144 atoms): 31 s on one H200.", "HISS in our DFT code: both charges' relaxations, the points of both curves, and the searches for lower electronic states (144 atoms): 343 s on one H100.", "HISS relaxation of the perfect supercell, and band edges in the primitive cell, in our DFT code (144 atoms): 34 s on one H200.", "r²SCAN in our DFT code: both charges' relaxations, the points of both curves, and the searches for lower electronic states (144 atoms): 1,176 s on 32 vCPUs (Intel Xeon 6975P-C).", "r²SCAN relaxation of the perfect supercell, and band edges in the primitive cell, in our DFT code (144 atoms): 30 s on 32 vCPUs (AMD EPYC)."]}